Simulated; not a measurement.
{"material": "amorphous GeSe", "nominal_atomic_percent": {"Ge": 50.0, "Se": 50.0}, "how_its_cells_were_made": "A learned potential (a NEP) cooled 6 melts of about 100 atoms (starting temperature 1200 K) at 0.7 K/ps, under 0.3 GPa, and another, PET-MAD, annealed them. VASP, in r²SCAN+rVV10 without spin, then relaxed each glass's atoms and volume at 0 K. The melts were cooled under a load, which was chosen to bring six trial glasses near their measured densities. So fast a quench leaves more disorder than a real glass has, and the composition may really crystallise or unmix.", "cell": "Number 3 of 6. One cell's values scatter about the glass's.", "atoms_in_the_cell": {"Ge": 50, "Se": 50}, "structure": {"method": "A learned potential's quench, last relaxed in r²SCAN+rVV10 by our DFT code.", "cubic_cell_side_angstrom": 13.828, "positions_angstrom": {"Ge": [[2.24, 12.04, 9.75], [9.11, 6.34, 11.5], [11.7, 6.81, 4.59], [7.69, 9.5, 6.82], [4.51, 11.89, 0.05], [7.07, 9.81, 13.31], [4.72, 9.28, 3.03], [3.36, 4.33, 6.21], [0.49, 3.18, 0.18], [8.86, 11.24, 12.25], [5.44, 1.77, 4.85], [8.46, 0.71, 2.69], [9.76, 12.93, 0.12], [12.04, 6.33, 0.4], [2.17, 2.45, 4.24], [5.83, 3.79, 6.67], [7.23, 4.87, 4.84], [0.04, 3.66, 7.47], [13.61, 11.37, 12.14], [6.09, 2.64, 10.35], [3.48, 4.86, 13.17], [7.39, 4.88, 2.29], [6.17, 13.42, 12.64], [10.29, 3.35, 5.93], [4.53, 0.8, 1.75], [3.42, 1.06, 8.33], [0.48, 7.41, 0.9], [3.07, 12.23, 4.1], [3.9, 10.43, 6.99], [12.14, 13.77, 13.59], [0.1, 0.74, 10.64], [13.18, 6.24, 7.0], [11.88, 12.58, 3.46], [9.06, 4.46, 9.75], [7.07, 7.53, 0.36], [10.44, 2.81, 8.35], [8.66, 13.65, 6.72], [0.7, 7.09, 12.25], [6.97, 5.14, 8.49], [10.54, 6.05, 2.38], [1.03, 9.62, 4.2], [6.59, 7.36, 7.47], [3.3, 8.7, 13.42], [11.96, 8.8, 9.54], [0.07, 9.16, 11.04], [2.99, 6.76, 6.91], [13.75, 5.01, 11.0], [12.17, 2.92, 4.39], [10.73, 10.69, 6.68], [9.78, 9.73, 10.41]], "Se": [[11.54, 6.53, 8.94], [8.6, 1.84, 5.3], [9.63, 0.68, 8.8], [7.37, 5.54, 12.96], [13.17, 4.89, 3.52], [2.43, 10.3, 2.3], [5.17, 4.79, 10.11], [9.48, 12.15, 2.43], [12.75, 10.01, 7.63], [6.1, 1.72, 8.1], [10.7, 7.74, 12.67], [5.03, 10.07, 12.07], [13.74, 1.82, 5.87], [1.7, 5.22, 1.16], [0.96, 11.66, 5.36], [6.06, 10.87, 5.85], [8.25, 2.81, 11.29], [9.62, 3.85, 2.26], [4.5, 8.17, 8.32], [1.2, 6.88, 8.45], [3.08, 6.91, 11.7], [6.0, 6.93, 5.19], [3.32, 0.73, 5.8], [9.49, 9.28, 5.23], [8.99, 11.01, 8.39], [1.8, 9.76, 9.52], [2.21, 0.24, 2.57], [2.32, 3.52, 8.32], [1.9, 12.63, 12.06], [2.52, 7.79, 4.75], [4.71, 1.31, 11.75], [0.82, 13.5, 8.51], [12.82, 11.42, 0.51], [4.41, 12.14, 8.85], [11.83, 1.22, 2.77], [4.6, 3.05, 2.9], [6.16, 13.61, 3.55], [12.21, 4.25, 12.96], [12.67, 8.99, 3.6], [7.49, 12.58, 10.83], [6.33, 10.91, 1.54], [8.33, 7.38, 2.39], [12.0, 12.87, 11.09], [4.78, 7.36, 1.22], [9.3, 5.51, 5.98], [7.95, 8.18, 10.44], [12.6, 2.68, 9.38], [7.92, 0.76, 0.08], [1.84, 3.45, 11.84], [11.11, 12.9, 5.89]]}}, "density": {"method": "The volume that VASP's r²SCAN+rVV10 gave after the learned potential's quench.", "known_error": "It was about 4% under the measured density in 32 chalcogenide glasses and films.", "g_per_cm3": 4.76}, "thermal_conductivity": {"method": "Calculated by the harmonic theory of Allen and Feldman, in r²SCAN+rVV10 without spin, by our plane-wave PAW DFT code. That relaxed the cell's atoms again at its volume, to 0.003 eV/Å, and found its force constants by perturbation theory, at 300 eV and Γ. They were interpolated to 4×4×4 wavevectors, with the long-ranged forces of the Born charges. A mode's diffusivity sums its couplings to the others by the heat flux, and we gave that sum's delta function a Gaussian's standard deviation of 0.42 meV, which is four spacings of the lower half of the modes. The modes have Bose–Einstein statistics, and the structure is frozen at every temperature. Anharmonicity, the long free paths of sound waves, any electrons' heat and a film's interfaces are left out.", "known_error": "It usually reads low, and it failed its check on changes. For about 35 chalcogenide glasses and films at room temperature, it gave a median of about 0.75 of the measured value, and 0.6 to 1.15 for eight in ten. Most bulk selenides read about 0.7, as did Ge₂Sb₂Te₅, the best-measured film, while one laboratory's films and two Te-rich glasses mostly read high. It followed the changes among bulk Ge–Ga–Se glasses, but among like tellurides it did worse than assuming none. Other temperatures are unchecked, and many such glasses soften or crystallise below 600 K.", "at_300_k_w_per_m_k": 0.2, "along_x_y_and_z_at_300_k_w_per_m_k": [0.209, 0.201, 0.189], "by_temperature_w_per_m_k": {"100 K": 0.176, "150 K": 0.189, "200 K": 0.195, "250 K": 0.198, "300 K": 0.2, "400 K": 0.201, "500 K": 0.202, "600 K": 0.202}}, "dielectric_response": {"method": "Perturbation theory in r²SCAN+rVV10 by our DFT code, on one shifted k-point, with the ions' part from the harmonic modes at Γ. One soft mode can dominate that part in a cell.", "known_error": "These weren't checked against measurements, and defect levels in a quenched cell's gap can inflate them. In 99 chalcogenide cells the electronic constant was a median 6% above that of a method in VASP, and the static one 9%. In this cell, the program warned that the k-points may be too few for this response.", "electronic_dielectric_constant": 12.0, "static_dielectric_constant": 20.5, "mean_born_charges_e": {"Ge": 1.99, "Se": -1.99}}, "run_times": ["r²SCAN+rVV10 relaxation, perturbation theory with a field and Allen–Feldman sums in our DFT code (100 atoms): 1,107 s on 16 vCPUs (AMD EPYC)."]}